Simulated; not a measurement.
{"formula": "TaN", "space_group": "Fm-3m", "property": "relaxed structure and ground state", "method": {"name": "vdW-DF3-opt2", "program": "VASP 6.6.1", "in_general": "The crystal is relaxed with density functional theory in VASP, a plane-wave PAW code, using vdW-DF3-opt2, a nonlocal van der Waals functional, with spin. DFT starts from a learned potential's guess (PET-MAD or PET-OMat) where that lies near the starting structure, and from the starting structure too where the guess goes far. A few collinear magnetic orders are tried wherever a moment survives, and the relaxation keeps the starting symmetry unless such an order lowers it. All this is at 0 K, for perfectly ordered crystals, without zero-point energy, spin–orbit coupling or a Hubbard U. VASP gives the energies, forces and stresses, and our own optimiser moves the atoms and the cell, with the stress corrected for the finite cutoff."}, "values": {"volume_Å3_per_atom": 10.63, "density_g_per_cm3": 15.23, "formation_energy_eV_per_atom": -1.061, "band_gap_eV": 0.0, "magnetic_order": "none"}, "structure": {"cell": {"a": 4.397}, "sites": [["Ta", "4a", 0, 0, 0], ["N", "4b", 0.5, 0.5, 0.5]], "relaxed_in": "vdW-DF3-opt2", "starting_structure": "a calculated one from the Materials Project", "before_relaxation": {"space_group": "Fm-3m", "cell": {"a": 4.423}, "sites": [["Ta", "4a", 0, 0, 0], ["N", "4b", 0.5, 0.5, 0.5]]}}, "notes_on_the_results": {"notes": ["Relaxed TaN: space group Fm-3m, 2 atoms in the primitive cell, 10.63 Å³ per atom, 15.23 g/cm³", "Neighbours: Ta has 6 N at 2.20 Å and 12 Ta at 3.11 Å [TaN₆ octahedron]. N has 6 Ta at 2.20 Å.", "Formation energy: −1.061 eV per atom, from bcc Ta (space group Im-3m) and N₂ molecules.", "Magnetism: no moments. No lower state came from starting with parallel spins.", "Band gap (vdW-DF3-opt2): none, so it is a metal. The density of states at the Fermi level, averaged over about 0.1 eV, is 0.37 per eV per atom."]}, "run_times": {"this_calculation": ["VASP, vdW-DF3-opt2 single point, 3 runs (2 atoms, light settings): from 12 s (12×12×12 k-mesh) to 15 s (12×12×12 k-mesh, spin-polarised) on 16 vCPUs, summing to 42 s.", "The learned potential PET-OMat, finite-difference Hessian to precondition DFT's relaxation, 2 runs (2 atoms): 6 to 7 s each on 4 vCPUs (AMD EPYC).", "VASP, vdW-DF3-opt2 relaxation, 2 runs (2 atoms, 3 steps): 29 s (13×13×13 k-mesh) and 42 s (17×17×17 k-mesh) on 16 vCPUs (AMD EPYC).", "VASP, vdW-DF3-opt2 single point with band energies (2 atoms, 2,000 k-points, bands at 177 k-points): 24 s on 16 vCPUs (AMD EPYC).", "Together these used 37 vCPU-minutes."]}}